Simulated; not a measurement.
{"formula": "AgMnVO4", "space_group": "Pnma", "property": "magnetic ground state among collinear orders", "method": {"name": "r²SCAN+U (U = 1.7 eV on Mn and 1 eV on V)", "program": "dft", "known_error": "On oxides and halides with a U in our tests, it told rightly whether a magnet has a net moment or is an antiferromagnet in 158 of 184, missed measured ordered moments by 0.3 μB on average, and gave an order to 10 of 11 that really have none. Its competing phases and elements may have used one too. Put on one zero, their energies agreed within 0.13 meV per atom in nine of ten, but about one magnetic run in fifty ended in another state."}, "notes": ["The moments are spins alone, and a site's is that within a sphere whose radius is about 0.4 of its atom's shortest bond.", "In our tests on oxides, the gap in r²SCAN with a U missed measured ones by 0.5 eV on average, and was about as often too wide as too narrow."], "caution": "Some of these results are doubtful; see the notes after them.", "values": {"magnetic_order": "antiferromagnetic", "kind_of_order_is_decided_in_this_method": true, "net_moment_μB_per_formula_unit": 0.0, "site_moments_μB": {"Mn": [4.15, -4.15]}, "list_of_orders": [{"order": "the ground state's order (spins opposed in all of the Mn–Mn pairs at 3.41 Å, all at 5.36 Å and half at 5.49 Å)", "energy_meV_per_magnetic_atom": -5.2}, {"order": "spins opposed in all of the Mn–Mn pairs at 3.41 Å, none at 5.36 Å and all at 5.49 Å", "energy_meV_per_magnetic_atom": -4.2}, {"order": "spins opposed in all of the Mn–Mn pairs at 3.41 Å, none at 5.36 Å and half at 5.49 Å", "energy_meV_per_magnetic_atom": -4.1}, {"order": "spins opposed in all of the Mn–Mn pairs at 3.41 Å, none at 5.36 Å and none at 5.49 Å", "energy_meV_per_magnetic_atom": -3.9}, {"order": "parallel spins", "energy_meV_per_magnetic_atom": 0}]}, "structure": {"cell": {"a": 9.572, "b": 6.827, "c": 5.363}, "sites": [["Ag", "4c", 0.15, 0.25, 0.4983], ["Mn", "4a", 0, 0, 0], ["V", "4c", 0.3219, 0.25, 0.0198], ["O", "4c", 0.1383, 0.25, 0.0575], ["O", "4c", 0.3814, 0.25, 0.713], ["O", "8d", 0.1153, 0.552, 0.6757]], "relaxed_in": "r²SCAN+U (U = 1.7 eV on Mn and 1 eV on V)", "starting_structure": "a calculated one from the Materials Project"}, "ground_state": {"method": "r²SCAN+U", "program": "dft", "energy_above_hull_meV_per_atom": 11}, "notes_on_the_results": {"notes": ["By their coarse meshes of k-points, the list's energies can be several meV off.", "Spins are opposed in all of the Mn–Mn pairs at 3.41 Å.", "This is the lowest state found from 15 collinear starts. The list's distances and energies, per Mn, are from rougher runs with fewer k-points, on the structure relaxed from parallel spins. With the full k-points, and relaxed only where that promised a gain, this state lies 5.2 meV per Mn below parallel spins. Relaxing this order promised next to no gain, so its structure is the one to which the parallel start relaxed. The list leaves out further states, from −2.8 up."]}}